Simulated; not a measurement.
{"property": "hyperfine couplings of a paramagnetic defect, as ESR and ENDOR would see them", "host": "Hf₀.₅Zr₀.₅O₂ in hafnia's polar orthorhombic form, with Hf and Zr in alternate (001) planes", "formula": "HfZrO4", "defect": "Al on a site of Zr next to N on a site of O", "symbol": "Al_Zr–N_O", "charge": 1, "spin_S": "1/2", "lies_on": "site 1 of O's 4 kinds (1 Hf and 2 Zr at a mean 2.11 Å in the crystal)", "method": "Every coupling is calculated by DFT, and not measured, in the plane-wave PAW program VASP 6.6.1 (a patched build), with the tensors as in Szász, Hornos, Marsman and Gali (Phys. Rev. B 88, 075202). Each is under its method's name: the screened hybrid HSE06; DD-PBE0, an unscreened hybrid with a share of 1/ε∞ = 0.205 of exact exchange (with ε∞ from r²SCAN in our DFT code); the meta-GGA r²SCAN; or the GGA PBEsol. With less exact exchange a trapped carrier tends to spread further. The cell has 144 sites, on r²SCAN's lattice from our DFT code, with the Γ point alone, a cutoff of 400 eV and the PAW files Al_GW, Hf_sv, N, O and Zr_sv_GW. The starting structure and the spin came from an earlier search over sites, shapes and spins, in r²SCAN and HSE06 in our DFT code. HSE06 relaxed it at that spin, aiming at forces under 0.05 eV/Å. Each method was then made self-consistent at that one structure and spin, from HSE06's orbitals. The contact term includes VASP's perturbative term for the core's polarisation at N and O, which VASP finds with a GGA's potential in every method. It leaves out the frozen core's polarisation at Al, Hf and Zr. No quadrupole coupling is given for Hf, as the field gradient there depends too much on the PAW file or on spin–orbit coupling. The calculation is scalar-relativistic, with no spin–orbit coupling, and so has no g shift and no orbital term. It has no vibrations either. Nuclear spins, moments and abundances are from EasySpin's table, after Stone (IAEA INDC(NDS)-0658 and 0650).", "lab_check": "For nuclei other than transition-metal guests' own, the method passed its check against 73 measured couplings of 45 centres: HSE06's median error in a coupling's size was 7%, with 65 within 30%. DD-PBE0's was 7%, r²SCAN's 10% and PBEsol's 19%. HSE06's median error in 16 measured quadrupole couplings' sizes was 8%, and 58 of 71 centres had the point group of their source's model. Signs weren't checked, and many of the measured values were read from abstracts or from others' tables. Another 8 measured centres have no finished calculation.", "known_error": "In tests in HSE06 on a few centres, the largest coupling of the atom with the most spin changed by up to 7% in a cell twice as large (5 centres, in SiC, AlN, Si₃N₄ and HfO₂), by up to 3% with a higher cutoff and finer grids (9 centres), and by under 1% when relaxed further (10). In the first two of those tests, weaker couplings changed by up to 11% and 6%. All of those were at the Γ point. For five more centres in smaller cells of InGaZnO₄, In₂O₃ and ZnO, three of them at a mean-value point, the higher cutoff and finer grids changed none by over 4%. In narrower gaps the spin reaches further, and the errors are larger: for Se⁺ in Si, in PBEsol, 512 sites on a mesh changed the nearest Si's coupling by about 20%, and a weaker one by over a factor of two. Each PAW file was tested on a few small radicals or free ions, against all-electron X2C in PySCF in the same functional, with the coupling's operator by our own code. Each isotope below has VASP's error in a for the worst test with s-like spin, and for the worst with pure p or d spin, whose a comes from polarisation alone, where there was such a test. Those errors are percentages of the all-electron HSE06 value, and a positive one lies on the side away from zero. With p or d spin, much of r²SCAN's and PBEsol's difference from HSE06 in a is this error in the core's treatment, so b and the atoms' spins compare the functionals more fairly. The field gradients weren't tested in that way. Quadrupole couplings of B, Zn, Ga, Ge and In may be somewhat off. Searching 61 defects again, with three times the random moves, found a lower state at 7 of their 183 stable charges (4%).", "definitions": "Couplings are for H = S·A·I, with the state's whole spin S, and include the sign of the isotope's magnetic moment. The isotropic part a is the contact term. The axial part b is half of the dipolar principal value of largest size, so an axial tensor has a + 2b along its axis and a − b across it. At g = 2, 28.0 MHz splits a line by 1 mT. Vzz is the electric field gradient's principal value of largest size, and η is |Vxx − Vyy|/|Vzz|. In the methods other than HSE06, b and Vzz are from the principal values whose axes lie nearest to HSE06's. An atom's spin is the net spin, in electrons, of all the space that is nearer to it than to any other atom, so a vacancy's is shared among its neighbours. The parts by angular momentum are those within its PAW sphere, which misses much of a diffuse orbital and can take in some of a neighbour's. Places are in Å from the defect's middle. They and the axes are in the Cartesian frame of the primitive cell below. A small v is a vacancy.", "notes": ["The quadrupole coupling of Al may be somewhat too small, through its PAW file.", "A small a of Zr is rough, and wasn't used in finding the point group. The couplings were calculated with VASP's fine grid doubled. "], "structure_in_HSE06": {"in_words": "One Al lies 0.49 Å from a 7-fold site of Zr, with 4 O at 1.81 to 2.01 Å and 1 N at 1.93 Å. One N lies between the sites, with 1 O at 1.41 Å, 1 Al at 1.93 Å and 1 Hf at 2.34 Å. A 3-fold site of O is empty, 2.47 Å from the Al and 1.08 Å from the N. Those two atoms are 1.93 Å apart.", "atoms_as_element_x_y_z_spin": ["Al -0.34 1.16 0.77 0.00", "N -0.32 -0.35 -0.44 0.82", "O -1.72 -0.32 -0.47 0.10", "O 1.09 1.91 1.60 0.00", "O -1.47 2.27 1.72 0.00", "O -0.78 -0.06 2.18 0.02", "O -1.18 2.15 -0.76 0.01", "Hf 0.05 -1.82 -2.22 -0.01", "O 1.40 -2.90 -0.86 0.00", "Zr 2.58 -1.84 0.49 0.00", "O -0.82 -0.15 -2.99 0.03", "O 3.17 -0.13 -0.36 0.00", "O 1.52 2.02 -0.97 0.01", "O -1.23 -2.85 -0.88 0.01", "O 1.82 -0.76 2.14 0.00", "O 1.79 -0.76 -2.84 0.00"]}, "spin_on_all_atoms_by_element": {"HSE06": {"Al": -0.01, "Hf": 0.0, "N": 0.82, "O": 0.18, "Zr": 0.01}, "DD-PBE0": {"Al": 0.0, "Hf": 0.0, "N": 0.81, "O": 0.18, "Zr": 0.01}, "r²SCAN": {"Al": -0.01, "Hf": 0.0, "N": 0.8, "O": 0.19, "Zr": 0.01}, "PBEsol": {"Al": 0.0, "Hf": 0.01, "N": 0.75, "O": 0.23, "Zr": 0.01}}, "isotopes": {"¹⁴N": {"I": "1", "γ/2π_MHz/T": 3.078, "Q_barn": 0.02044, "natural_abundance_percent": 99.632, "tests_on_radicals": {"with s-like spin": {"all_electron_a_in_HSE06_MHz": 127, "VASP's_error_percent": {"HSE06": 2, "r²SCAN": 13, "PBEsol": 5}}, "with pure p spin": {"all_electron_a_in_HSE06_MHz": 26.2, "VASP's_error_percent": {"HSE06": 6, "r²SCAN": 67, "PBEsol": 22}}, "VASP's_error_in_b_in_HSE06_percent": 3}}, "²⁷Al": {"I": "5/2", "γ/2π_MHz/T": 11.103, "Q_barn": 0.1466, "natural_abundance_percent": 100.0, "tests_on_radicals": {"with s-like spin": {"all_electron_a_in_HSE06_MHz": 640, "VASP's_error_percent": {"HSE06": -1, "r²SCAN": -5, "PBEsol": 0}}, "with pure p spin": {"all_electron_a_in_HSE06_MHz": -118, "VASP's_error_percent": {"HSE06": 4, "r²SCAN": 11, "PBEsol": -4}}, "VASP's_error_in_b_in_HSE06_percent": 0}}, "¹⁷O": {"I": "5/2", "γ/2π_MHz/T": -5.774, "Q_barn": -0.0256, "natural_abundance_percent": 0.038, "tests_on_radicals": {"with s-like spin": {"all_electron_a_in_HSE06_MHz": -275, "VASP's_error_percent": {"HSE06": 3, "r²SCAN": 15, "PBEsol": 6}}, "with pure p spin": {"all_electron_a_in_HSE06_MHz": -58.8, "VASP's_error_percent": {"HSE06": 5, "r²SCAN": 69, "PBEsol": 19}}, "VASP's_error_in_b_in_HSE06_percent": 2}}, "¹⁷⁷Hf": {"I": "7/2", "γ/2π_MHz/T": 1.728, "Q_barn": 3.37, "natural_abundance_percent": 18.6, "tests_on_radicals": {"with pure d spin": "none", "with s-like spin": {"all_electron_a_in_HSE06_MHz": 511, "VASP's_error_percent": {"HSE06": 10, "r²SCAN": 10, "PBEsol": 12}}, "VASP's_error_in_b_in_HSE06_percent": -7}}, "⁹¹Zr": {"I": "5/2", "γ/2π_MHz/T": -3.975, "Q_barn": -0.176, "natural_abundance_percent": 11.22, "tests_on_radicals": {"with pure d spin": {"all_electron_a_in_HSE06_MHz": 241, "VASP's_error_percent": {"HSE06": 16, "r²SCAN": 58}}, "with s-like spin": {"all_electron_a_in_HSE06_MHz": -255, "VASP's_error_percent": {"HSE06": -12, "r²SCAN": -9, "PBEsol": -10}}, "VASP's_error_in_b_in_HSE06_percent": 0}}}, "about_the_shells": "No symmetry was imposed on the runs. The approximate point group has those of the crystal's operations that keep the nearby atoms within 0.07 Å (0.2 Å in a flexible network, if its bonds match), and the main spins and their couplings within 15%, in HSE06 or on a mesh if one was run. Spins and tensors are averaged over it, since the supercell and its k-point often have less symmetry than the defect. Where they split like nuclei by more than that, the group found is too low. A shell is the nuclei of one element that lie about as far from the defect's middle and whose principal values match within about 5% of the largest, by symmetry or by chance. Its values are their mean, and its place, neighbours and axis are those of one of them. Only the defect's own atoms, those with the most spin and the most strongly coupled are given, and none that lies nearly as close to the defect's image in the next cell. The values are for one frozen structure, whose spin can be gathered on fewer atoms than ESR finds. A real centre that hops or tunnels between like distortions shows their average, and one on another of the host's sites may differ.", "approximate_point_group": "C1", "shells": [{"nucleus": "¹⁴N", "count": 1, "role": "the defect's own and the one with the most spin in HSE06", "place_Å": "-0.32 -0.35 -0.44", "neighbours": "1 O at 1.41 Å, 1 Al at 1.93 Å and 1 Hf at 2.34 Å", "spin_on_each_atom": {"HSE06": 0.816, "DD-PBE0": 0.807, "r²SCAN": 0.802, "PBEsol": 0.749}, "spin_in_its_sphere_in_HSE06": {"s": 0.022, "p": 0.549}, "isotropic_a_MHz": {"HSE06": 33.3, "DD-PBE0": 30.9, "r²SCAN": 59.5, "PBEsol": 21.9}, "core's_part_of_a_in_HSE06_MHz": -42.3, "axial_b_MHz": {"HSE06": 42.2, "DD-PBE0": 41.9, "r²SCAN": 42.5, "PBEsol": 38.3}, "principal_values_in_HSE06_MHz": [118, -9.91, -7.91], "axis_of_b_in_HSE06": "-0.02 -0.64 0.77", "quadrupole_coupling_eQVzz/h_MHz": {"HSE06": -6.72, "DD-PBE0": -6.68, "r²SCAN": -6.74, "PBEsol": -6.21}, "η_in_HSE06": 0.62}, {"nucleus": "²⁷Al", "count": 1, "role": "the defect's own", "place_Å": "-0.34 1.16 0.77", "from_the_nearest_atom_with_the_most_spin_Å": 1.93, "neighbours": "4 O at 1.81 to 2.01 Å and 1 N at 1.93 Å", "spin_on_each_atom": {"HSE06": -0.005, "DD-PBE0": -0.004, "r²SCAN": -0.006, "PBEsol": -0.003}, "spin_in_its_sphere_in_HSE06": {"s": -0.004, "p": -0.004}, "isotropic_a_MHz": {"HSE06": -33.3, "DD-PBE0": -32.4, "r²SCAN": -35.5, "PBEsol": -30.9}, "axial_b_MHz": {"HSE06": 0.71, "DD-PBE0": 0.72, "r²SCAN": 0.65, "PBEsol": 0.72}, "principal_values_in_HSE06_MHz": [-34.5, -33.5, -31.9], "axis_of_b_in_HSE06": "0.39 0.65 0.66", "quadrupole_coupling_eQVzz/h_MHz": {"HSE06": -9.75, "DD-PBE0": -9.74, "r²SCAN": -9.45, "PBEsol": -9.67}, "η_in_HSE06": 0.46}, {"nucleus": "¹⁷O", "count": 1, "place_Å": "-1.72 -0.32 -0.47", "from_the_nearest_atom_with_the_most_spin_Å": 1.41, "neighbours": "1 N at 1.41 Å, 1 Zr at 2.16 Å and 1 Hf at 2.26 Å", "spin_on_each_atom": {"HSE06": 0.097, "DD-PBE0": 0.099, "r²SCAN": 0.099, "PBEsol": 0.113}, "spin_in_its_sphere_in_HSE06": {"s": 0.001, "p": 0.068}, "isotropic_a_MHz": {"HSE06": -7.82, "DD-PBE0": -6.97, "r²SCAN": -18.1, "PBEsol": -2.28}, "core's_part_of_a_in_HSE06_MHz": 12.8, "axial_b_MHz": {"HSE06": -18.8, "DD-PBE0": -19.1, "r²SCAN": -18.2, "PBEsol": -20.0}, "principal_values_in_HSE06_MHz": [-45.5, 12.9, 9.15], "axis_of_b_in_HSE06": "-0.04 -0.63 0.77", "quadrupole_coupling_eQVzz/h_MHz": {"HSE06": -11.8, "DD-PBE0": -11.7, "r²SCAN": -11.8, "PBEsol": -10.9}, "η_in_HSE06": 0.55}, {"nucleus": "¹⁷⁷Hf", "count": 1, "place_Å": "-2.47 0.93 -2.18", "from_the_nearest_atom_with_the_most_spin_Å": 3.06, "neighbours": "7 O at 2.05 to 2.27 Å", "spin_on_each_atom": {"HSE06": 0.009, "DD-PBE0": 0.009, "r²SCAN": 0.009, "PBEsol": 0.011}, "spin_in_its_sphere_in_HSE06": {"s": 0.001, "p": 0.001, "d": 0.006}, "isotropic_a_MHz": {"HSE06": 27.7, "DD-PBE0": 28.6, "r²SCAN": 29.3, "PBEsol": 33.4}, "axial_b_MHz": {"HSE06": 2.27, "DD-PBE0": 2.36, "r²SCAN": 2.21, "PBEsol": 2.89}, "principal_values_in_HSE06_MHz": [32.3, 25.6, 25.4], "axis_of_b_in_HSE06": "0.27 -0.59 0.76"}, {"nucleus": "⁹¹Zr", "count": 1, "place_Å": "-2.88 -1.91 0.43", "from_the_nearest_atom_with_the_most_spin_Å": 3.13, "neighbours": "7 O at 2.09 to 2.31 Å", "spin_on_each_atom": {"HSE06": 0.008, "DD-PBE0": 0.008, "r²SCAN": 0.009, "PBEsol": 0.01}, "spin_in_its_sphere_in_HSE06": {"s": 0.002, "p": 0.001, "d": 0.005}, "isotropic_a_MHz": {"HSE06": -16.6, "DD-PBE0": -16.4, "r²SCAN": -15.5, "PBEsol": -18.3}, "axial_b_MHz": {"HSE06": -2.35, "DD-PBE0": -2.44, "r²SCAN": -2.32, "PBEsol": -3.02}, "principal_values_in_HSE06_MHz": [-21.3, -14.3, -14.2], "axis_of_b_in_HSE06": "0.59 0.76 -0.28", "quadrupole_coupling_eQVzz/h_MHz": {"HSE06": 23.6, "DD-PBE0": 23.6, "r²SCAN": 22.9, "PBEsol": 23.5}, "η_in_HSE06": 0.31}, {"nucleus": "¹⁷O", "count": 1, "place_Å": "-0.82 -0.15 -2.99", "from_the_nearest_atom_with_the_most_spin_Å": 2.61, "neighbours": "2 Hf at 2.03 to 2.13 Å and 1 Zr at 2.11 Å", "spin_on_each_atom": {"HSE06": 0.027, "DD-PBE0": 0.028, "r²SCAN": 0.031, "PBEsol": 0.038}, "spin_in_its_sphere_in_HSE06": {"s": 0.001, "p": 0.023}, "isotropic_a_MHz": {"HSE06": -8.32, "DD-PBE0": -8.07, "r²SCAN": -10.0, "PBEsol": -7.17}, "core's_part_of_a_in_HSE06_MHz": 3.75, "axial_b_MHz": {"HSE06": -4.79, "DD-PBE0": -4.94, "r²SCAN": -5.43, "PBEsol": -6.09}, "principal_values_in_HSE06_MHz": [-17.9, -3.66, -3.39], "axis_of_b_in_HSE06": "0.41 0.28 0.87", "quadrupole_coupling_eQVzz/h_MHz": {"HSE06": 1.7, "DD-PBE0": 1.64, "r²SCAN": 1.52, "PBEsol": 1.34}, "η_in_HSE06": 0.2}, {"nucleus": "¹⁷⁷Hf", "count": 1, "place_Å": "0.05 -1.82 -2.22", "from_the_nearest_atom_with_the_most_spin_Å": 2.34, "neighbours": "6 O at 2.03 to 2.20 Å and 1 N at 2.34 Å", "spin_on_each_atom": {"HSE06": -0.008, "DD-PBE0": -0.008, "r²SCAN": -0.01, "PBEsol": -0.007}, "spin_in_its_sphere_in_HSE06": {"p": -0.001, "d": -0.008}, "isotropic_a_MHz": {"HSE06": -15.8, "DD-PBE0": -15.2, "r²SCAN": -17.8, "PBEsol": -14.0}, "axial_b_MHz": {"HSE06": -0.66, "DD-PBE0": -0.63, "r²SCAN": -0.7, "PBEsol": -0.49}, "principal_values_in_HSE06_MHz": [-17.1, -15.2, -15.1], "axis_of_b_in_HSE06": "0.02 0.59 0.81"}, {"nucleus": "¹⁷O", "count": 1, "place_Å": "-0.78 -0.06 2.18", "from_the_nearest_atom_with_the_most_spin_Å": 2.68, "neighbours": "1 Al at 1.92 Å and 2 Hf at 2.06 to 2.13 Å", "spin_on_each_atom": {"HSE06": 0.017, "DD-PBE0": 0.018, "r²SCAN": 0.019, "PBEsol": 0.023}, "spin_in_its_sphere_in_HSE06": {"s": 0.001, "p": 0.013}, "isotropic_a_MHz": {"HSE06": -5.07, "DD-PBE0": -4.95, "r²SCAN": -6.24, "PBEsol": -4.36}, "core's_part_of_a_in_HSE06_MHz": 2.19, "axial_b_MHz": {"HSE06": -3.09, "DD-PBE0": -3.17, "r²SCAN": -3.54, "PBEsol": -3.75}, "principal_values_in_HSE06_MHz": [-11.2, -2.06, -1.9], "axis_of_b_in_HSE06": "-0.33 0.27 0.90", "quadrupole_coupling_eQVzz/h_MHz": {"HSE06": 1.91, "DD-PBE0": 1.87, "r²SCAN": 1.78, "PBEsol": 1.69}, "η_in_HSE06": 0.66}], "agreement_between_methods": {"about": "Each is against HSE06. The overlap is 1 − Σ|s − s′|/Σ(|s| + |s′|) over all atoms, and is 1 where their spins are the same. The counts and the mean are over the shells above that have a principal value of 5 MHz or more in HSE06, and the mean is of the changes' sizes, in the principal value whose axis lies nearest to that of HSE06's largest. DD-PBE0 has nearly HSE06's share of exact exchange in this host, so their agreement is little test.", "DD-PBE0": {"overlap_of_the_atoms'_spins": 0.99, "shells_with_the_same_sign_of_a": "8 of 8", "same_strongest_shell": true, "mean_change_in_the_largest_principal_value_percent": 2}, "r²SCAN": {"overlap_of_the_atoms'_spins": 0.98, "shells_with_the_same_sign_of_a": "8 of 8", "same_strongest_shell": true, "mean_change_in_the_largest_principal_value_percent": 13}, "PBEsol": {"overlap_of_the_atoms'_spins": 0.94, "shells_with_the_same_sign_of_a": "8 of 8", "same_strongest_shell": true, "mean_change_in_the_largest_principal_value_percent": 11}}, "host_crystal": {"space_group": "Pc", "primitive_cell_Å": ["0.0000 5.0511 0.0000", "-0.0077 0.0000 5.0781", "5.2654 0.0000 -0.0080"], "supercell_matrix": [[-2, 1, -1], [1, -2, -1], [-1, -2, 1]], "nearest_image_Å": 12.5}, "run_times": ["a rough start in PBEsol or PBEsol+U, an HSE06 relaxation, and the couplings in HSE06 and then in the three other methods, in VASP (144 atoms): 18,405 s on 16 vCPUs (AMD EPYC)."]}